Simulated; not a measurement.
{"formula": "CsKCaCl4", "space_group": "I4mm", "property": "orbital make-up of the electronic states", "method": {"name": "r²SCAN+rVV10, with Löwdin's projections of the states", "program": "our DFT code", "known_error": "In our tests on 61 crystals, our DFT code and VASP agreed within 0.05 eV on a centre and 1 point on a share nine times in ten, but another choice of orbitals often changes a share by 10 to 60% of itself, and typically moves a centre by 0.1 eV, or by 0.3 for an early metal's d and 0.7 for a metal's p."}, "notes": ["Our DFT code projects the states on free atoms' orbitals, made orthogonal by Löwdin's method, and our own script averages over energy, so counts and shares are approximate.", "A shell's centre is the mean energy of the middle 80% of its filled states, over all its element's atoms, and its marks are the means around their 10% and 90% points. Its count includes its share of the bonds, so a formally empty shell has one too.", "Energies are from the valence-band top, and states are counted down to −17 eV. A shell may have gaps between its marks, so its centre is a mean and needn't be a level. Weight in a distant band can pull a mark far out, and the centre too.", "The shares of the highest filled and the lowest empty state are means over any states that are degenerate with them. Those within 0.3 eV can differ, since a flatter band nearby can outweigh that state.", "The empty d shell of Ca is projected on for the shares, and not for the counts.", "The empty d shell of Cs isn't projected on, so the other atoms' shares take in part of that weight.", "The d shell of Ca is wide enough to take in part of the neighbours' states, so its weight in the filled states can be too high.", "These states are calculated without spin–orbit coupling, which would split Cs 5p.", "The remaining notes are on the crystal's structure and ground state.", "The gap of a halide in r²SCAN+rVV10 is typically 25 to 35% too narrow, by our tests."], "caution": "Some of these results are doubtful; see the notes after them.", "values": {"filled_shells": {"Cs 5p": {"electrons_per_atom": 6.0, "centre_eV": -5.9, "lower_mark_eV": -5.9, "upper_mark_eV": -5.8}, "K 3p": {"electrons_per_atom": 6.0, "centre_eV": -11.67, "lower_mark_eV": -11.7, "upper_mark_eV": -11.6}, "Cl 3p": {"electrons_per_atom": 5.8, "centre_eV": -0.92, "lower_mark_eV": -2.0, "upper_mark_eV": -0.1}}, "shares_within_0.3_eV_of_the_valence_band_top_percent": {"Cl 3p": 98, "Ca 3d": 1, "the rest": 1}, "shares_within_0.3_eV_of_the_conduction_band_bottom_percent": {"Cl 3p": 2, "Ca 3d": 1, "the rest": 97}, "shares_of_the_highest_filled_state_percent": {"Cl 3p": 99}, "shares_of_the_lowest_empty_state_percent": {"Ca 3d": 1, "the rest": 99}}, "structure": {"cell": {"a": 5.294, "c": 16.515}, "sites": [["Cs", "2a", 0, 0, 0], ["K", "2a", 0, 0, 0.2826], ["Ca", "2a", 0, 0, 0.6406], ["Cl", "2a", 0, 0, 0.4753], ["Cl", "2a", 0, 0, 0.8028], ["Cl", "4b", 0, 0.5, 0.1479]], "relaxed_in": "r²SCAN+rVV10", "starting_structure": "a calculated one from the Alexandria database"}, "ground_state": {"method": "r²SCAN+rVV10", "program": "our DFT code", "energy_above_hull_meV_per_atom": 54, "magnetic_order": "none"}, "notes_on_the_results": {"notes": ["The highest energy at which Cs 5p holds most of the states is −5.79 eV, and the next band begins 3.00 eV above that. The highest energy at which K 3p holds most of the states is −11.59 eV, and the next band begins 5.60 eV above that.", "The rest of the states lies in shells that aren't named, such as most elements' outer s, or in no orbital, as between the atoms. At the conduction-band bottom it is so large that the named shells are a poor description. Most metals' empty p shells aren't projected on, so their neighbours' counts and shares take in part of that weight."]}, "run_times": {"this_property": ["Our DFT code, r²SCAN+rVV10 single point with density of states, 2 runs (7 atoms, 5×5×5 k-mesh, 11×11×11 k-mesh for the density of states): 20 to 22 s each on 16 vCPUs (Intel Xeon).", "Of these, the runs added for the analysis of the shells (methods run: r²SCAN+rVV10) used 5.9 vCPU-minutes.", "Of these, the runs added for the analysis of the band edges (methods run: r²SCAN+rVV10) used 5.3 vCPU-minutes.", "A calculation may also rest on runs that weren't added for it."]}}